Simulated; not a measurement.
{"formula": "Mg3Nb2O8", "space_group": "Cmce", "property": "point defect", "of": {"defect": "Co on Mg's site", "site": ["Mg", "8e", 0.25, 0.1305, 0.25]}, "method": {"name": "HSE06 supercell at one k-point, with the atoms held where r²SCAN left them after a search in PBEsol, and corrected for its size", "program": "VASP 6.6.1, with our DFT code for the band gap and the permittivities, and pydefect 0.10.1 for the correction", "known_error": "Twelve levels of V to Ni in five semiconductors, none an oxide or halide, lay 0.2 eV too near the valence band on average and up to 0.75."}, "notes": ["Only the nearest neighbours are listed, so longer bonds may be left out.", "The remaining notes are on the crystal's structure and ground state.", "In a wide-gap oxide of Ti, V, Nb, Ta, Mo or W, the gap in r²SCAN is typically 0 to 15% below the measured edge of absorption, by our tests."], "caution": "Some of these results are doubtful; see the notes after them.", "values": {"host_band_gap_eV": 6.11, "stable_charges": [2, 1, 0, -1, -2], "transition_levels": [{"charges": "+2/+1", "above_valence_band_eV": 0.18, "below_conduction_band_eV": 5.93}, {"charges": "+1/0", "above_valence_band_eV": 1.55, "below_conduction_band_eV": 4.56}, {"charges": "0/-1", "above_valence_band_eV": 5.33, "below_conduction_band_eV": 0.78}, {"charges": "-1/-2", "above_valence_band_eV": 5.76, "below_conduction_band_eV": 0.35}]}, "structure": {"cell": {"a": 6.124, "b": 11.861, "c": 8.574}, "sites": [["Mg", "4a", 0, 0, 0], ["Mg", "8e", 0.25, 0.1305, 0.25], ["Nb", "8f", 0, 0.1246, 0.6176], ["O", "8f", 0, 0.0012, 0.2423], ["O", "8f", 0, 0.2434, 0.2322], ["O", "16g", 0.2418, 0.1162, 0.4917]], "relaxed_in": "r²SCAN", "starting_structure": "a guess, made by putting other elements into another crystal's structure, and relaxing or resizing it with learned potentials"}, "ground_state": {"method": "r²SCAN", "program": "our DFT code", "energy_above_hull_meV_per_atom": 46, "magnetic_order": "none"}, "notes_on_the_results": {"notes": ["Charges from +3 to −3 were calculated, in a supercell of 78 atoms whose images lie 10.5 Å apart. There, at one mean-value k-point, away from Γ, VASP relaxed 37 defect structures with PBEsol, and then, with r²SCAN, the best at each charge that the defect held. A relaxation stops, often at its first step in the second functional, once it is predicted to gain under 4 meV more in the first or 8 meV in the second, and that gain is counted. One that runs out of steps may have up to 50 meV left. The size correction (after Kumagai and Oba) uses a static permittivity of 8.1 to 9.1 by axis. Of two sites it is on the one that is lowest at a charge of +1, by 0.03 eV in PBEsol. Its other charges were started only there, and on another site its levels may differ.", "VASP then ran HSE06 on six of the defect's structures and on the perfect cell, with the atoms held. Those are the states that were stable in r²SCAN or might become so, with any other spin that lay lowest in PBEsol but that neither of the two could hold, and the hybrid hasn't tested any other charge. The valence-band top is the perfect cell's highest level, moved by r²SCAN's step from its k-point to the true top, and the gap of 6.1 eV is HSE06's by our DFT code.", "As the Fermi level rises through the gap, the defect's charge goes from +2 to +1, then 0, then −1, then −2. (+2/+1) lies 0.18 eV above the valence-band top and 5.93 eV below the conduction-band bottom. (+1/0) lies 1.55 eV above the valence-band top and 4.56 eV below the conduction-band bottom. (0/−1) lies 5.33 eV above the valence-band top and 0.78 eV below the conduction-band bottom. (−1/−2) lies 5.76 eV above the valence-band top and 0.35 eV below the conduction-band bottom.", "Counting from the valence-band top, the study from r²SCAN's energies, in the same gap, has (+2/+1) at 0.71 eV; (+1/0) at 2.24 eV; (0/−1) at 4.71 eV; (−1/−2) at 5.64 eV; (−2/−3) at 6.09 eV.", "At a charge of +1, it has 6 O at 1.91 to 1.97 Å, where Mg had 6 O at 2.04 to 2.17 Å. At a charge of 0, with three unpaired electrons and 92% of the atoms' spin on one Co, it has 6 O at 2.03 to 2.18 Å, where Mg had 6 O at 2.04 to 2.17 Å. At a charge of +2, with one unpaired electron and 83% of the atoms' spin on one Co, it has 6 O at 1.85 to 1.96 Å, where Mg had 6 O at 2.04 to 2.17 Å. At a charge of −1, with two unpaired electrons and 96% of the atoms' spin on one Co, it has 6 O at 2.08 to 2.20 Å, where Mg had 6 O at 2.04 to 2.17 Å. At a charge of −2, with one unpaired electron and 72% of the atoms' spin on one Co, it has 3 O at 1.85 to 2.17 Å, where Mg had 6 O at 2.04 to 2.17 Å (of which 3 O are now 2.65 to 3.35 Å away), and lies 1.2 Å off the site.", "Where Co has a partly filled d or f shell, its levels are less sure, since its structures and spins come from semilocal functionals, and a hybrid too can misplace such a shell. That near the valence-band top, and at so high a charge, (+2/+1) may not lie in the gap at all, given the error of the correction for the cell's size.", "In the study in r²SCAN, the last hole at a charge of +2 is bound hardly more deeply, if at all, than one that traps itself in the perfect crystal, which gains 0.57 eV with its self-interaction avoided. So it may belong or pass to the host, and that charge may not be stable. In the study in r²SCAN, the last electron at a charge of −2 is bound hardly more deeply, if at all, than one that traps itself in the perfect crystal, which gains 0.91 eV with its self-interaction avoided. So it may belong or pass to the host, and that charge may not be stable. In such a compound of Nb, HSE06's gap may be too wide as well as too narrow, and the levels' depths err with it."]}, "run_times": {"this_property": ["Our DFT code, r²SCAN single point (26 atoms, 45 k-points): 11 s on 4 vCPUs (Intel Xeon).", "Our DFT code, HSE06 single point with band energies (26 atoms, 3×3×3 k-mesh, bands at 4 k-points): 2.0 min on 16 vCPUs (Intel Xeon).", "Our DFT code, r²SCAN single point with band energies (26 atoms, 90 k-points, bands at 4 k-points): 23 s on 4 vCPUs (Intel Xeon).", "Our DFT code, r²SCAN DFPT Γ-point phonons, permittivity and Born charges with their ground state (26 atoms, 45 k-points, further k-points of its own for the field's response): 55 s on 16 vCPUs (AMD EPYC).", "pydefect, finite-size charge corrections, 46 runs: 1 to 3 s each on 4 vCPUs, summing to 95 s.", "Its runs, timed or not, include those on the perfect crystal, and the semilocal search for the defect's structures."]}}